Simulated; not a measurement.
{"formula": "Li2Mg3F8", "space_group": "Cmce", "property": "spin–orbit splittings at the band edges", "method": {"name": "r²SCAN with spin–orbit coupling", "program": "dft", "known_error": "In our tests on 11 semiconductors with no atom heavier than tellurium, r²SCAN's split-off energies were typically 5% under the measured ones (in Carrier and Wei, arXiv:cond-mat/0403409), while its gaps are usually too narrow, and its spin splittings have had only one test against measurement (Sakano et al., arXiv:1205.3005)."}, "notes": ["The bands, and so the gap, were made self-consistent with spin–orbit coupling, with no atom moved.", "The crystal has an inversion, which with time reversal keeps every level twofold, so no band's spins are split.", "Coordinates of k are in the reciprocal axes of the conventional cell.", "The remaining notes are on the crystal's structure and ground state.", "The gap of a halide in r²SCAN is typically 25 to 35% too narrow, by our tests."], "values": {"r²SCAN_gap_without_the_coupling_eV": 7.93, "r²SCAN_gap_with_the_coupling_eV": 7.93, "valence_top_at": "zone-boundary point k = (0, 1, 0)", "conduction_bottom_at": "Γ", "valence_spin_splitting_meV": 0, "valence_spin_splitting_coefficient_α_eV_Å": 0, "conduction_spin_splitting_meV": 0, "conduction_spin_splitting_coefficient_α_eV_Å": 0}, "structure": {"cell": {"a": 6.018, "b": 11.446, "c": 8.284}, "sites": [["Li", "8f", 0, 0.1186, 0.3892], ["Mg", "4a", 0, 0, 0], ["Mg", "8e", 0.25, 0.3551, 0.25], ["F", "8f", 0, 0.0179, 0.7587], ["F", "8f", 0, 0.2512, 0.7563], ["F", "16g", 0.2438, 0.1156, 0.9834]], "relaxed_in": "r²SCAN", "starting_structure": "a calculated one from the Alexandria database"}, "ground_state": {"method": "r²SCAN", "program": "dft", "energy_above_hull_meV_per_atom": 52, "magnetic_order": "none"}, "notes_on_the_results": {"notes": ["Without the coupling, the valence edge at the zone-boundary point k = (0, 1, 0) has three levels within 117 meV. With it, the second pair of levels there lies 45 meV lower than the first, and the third 117 meV lower. The closest fit to one threefold level has a split-off energy of under 1 meV. That doesn't count as a value, since unrelated levels can fit so small an energy by chance.", "Without the coupling, the conduction edge isn't a threefold level that lies clear of the other bands, so it gets no split-off energy."]}, "run_times": {"this_property": ["r²SCAN+SOC single point with band energies (26 atoms, 45 k-points, with a search for the band edges over many further k-points): 24 s on 16 vCPUs (Intel Xeon)."]}}